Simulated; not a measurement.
{"formula": "La2Rh3IrGe4", "space_group": "P-4m2", "property": "surface energy and work function", "of": {"face": "(1 0 1)", "terminations": ["2 La, with RhIr at 0.98 Å beneath it as cut", "2 Rh, with 2 Ge at 0.47 Å beneath it as cut"]}, "method": {"name": "r²SCAN on a slab", "program": "dft", "known_error": "In our r²SCAN tests, work functions were 0.2 eV too low on average and up to 0.7 (37 faces of 16 crystals), and five elements' mean surface energies within 21% of measurement; compounds' are untested."}, "notes": ["The surface stress is rough: in our test on one face of a metal, it went from 0.8 to 1.9 N/m with the mesh and the thickness.", "The cut breaks 16.7 La–Ge (3.25 to 3.27 Å), 14.6 La–Rh (3.38 to 3.40 Å), 6.3 Rh–Ge (2.46 to 2.47 Å), 4.2 Rh–Ir (2.96 Å), 4.2 Rh–Rh (2.96 Å), 2.1 Ir–Ge (2.47 Å) and 2.1 La–Ir (3.38 Å) bonds per nm², for the two new faces together.", "The slab's two sides differ, so its energy and stress are their means, and any pair of numbers is in the order of the terminations.", "The slab is bare and stoichiometric. A learned potential (PET-OMat) chose its cut and starting positions, from which r²SCAN relaxed it, with its middle held. A reconstruction may have been missed, and no other thickness was tried.", "The values leave out spin–orbit coupling."], "structure": {"cell": {"a": 4.191, "c": 10.647}, "sites": [["La", "2g", 0, 0.5, 0.2512], ["Rh", "1a", 0, 0, 0], ["Rh", "1b", 0.5, 0.5, 0], ["Rh", "1c", 0.5, 0.5, 0.5], ["Ir", "1d", 0, 0, 0.5], ["Ge", "2g", 0, 0.5, 0.6226], ["Ge", "2g", 0, 0.5, 0.879]], "relaxed_in": "r²SCAN", "starting_structure": "a calculated one from the Materials Project", "slab": {"atoms": 30, "thickness_A": 11.7, "surface_cell": {"a": 4.19, "b": 11.44, "gamma": 90.0}}}, "values": {"mean_surface_energy_J_per_m2": 1.49, "work_function_eV": [2.25, 4.87], "mean_tensile_surface_stress_averaged_over_directions_N_per_m": 1.2, "outer_atoms_move_out_from_slab_middle_A": [{"La": -0.18}, {"Rh": -0.33}]}, "ground_state": {"method": "r²SCAN", "program": "dft", "energy_above_hull_meV_per_atom": 0, "magnetic_order": "none"}, "notes_on_the_results": {"notes": ["Another cut of this face gives 1.48 J/m², as the mean of its two sides."]}, "run_times": {"this_property": ["The learned potential PET-OMat, first guess at the structure, which DFT may not use (10 atoms): 14 s on 4 vCPUs (AMD EPYC).", "The learned potential PET-OMat, screening and relaxations of candidate slabs, 3 runs (at most 112 atoms): from 31 s (1 face) to 3.0 min (13 faces) on 16 vCPUs, summing to 4.5 min.", "r²SCAN relaxation in a fixed cell, 5 runs (cell with vacuum): from 19 s (10 atoms, 81 k-points, 4 steps) to 3.4 min (30 atoms, 36 k-points, 7 steps) on 16 vCPUs (Intel Xeon), summing to 9.2 min.", "r²SCAN single point (10 atoms, 169 k-points, cell with vacuum): 63 s on 4 vCPUs (Intel Xeon).", "r²SCAN single point, 8 runs: from 23 s (10 atoms, 1,183 k-points) to 2.5 min (30 atoms, 65 k-points, cell with vacuum) on 16 vCPUs (Intel Xeon), summing to 9.0 min.", "Together these used 6.2 vCPU-hours.", "These runs were for 5 cuts of its faces together."]}}